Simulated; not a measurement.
{"formula": "Cs3AlO3", "space_group": "P2_1/c", "property": "large polarons", "method": {"name": "r²SCAN, by Fröhlich's model and Feynman's solution of it, from the band masses, the Born charges and the vibrations at Γ", "program": "our DFT code", "known_error": "In our tests on six simple semiconductors and halides, the electrons' coupling lay within 20% of the value that follows from measurements in five (listed by Devreese, arXiv:cond-mat/0004497) and was half of it in CuCl (whose measured phonon we took from memory), and holes, edges of d or f bands and compounds of Pb, Bi or Po weren't tested."}, "notes": ["Masses are in electron masses, at the polar phonons' energy from each band edge, and α is the Fröhlich coupling. The model leaves out short-range forces, which can trap a carrier whatever its α.", "The remaining notes are on the crystal's structure and ground state.", "The gap in r²SCAN is typically 20 to 30% too narrow, by our tests."], "caution": "Some of these results are doubtful; see the notes after them.", "structure": {"cell": {"a": 7.922, "b": 12.763, "c": 7.209, "beta": 114.61}, "sites": [["Cs", "4e", 0.019, 0.1509, 0.4369], ["Cs", "4e", 0.2258, 0.0625, 0.0144], ["Cs", "4e", 0.4266, 0.6959, 0.6317], ["Al", "4e", 0.3592, 0.5446, 0.0138], ["O", "4e", 0.1731, 0.5994, 0.8032], ["O", "4e", 0.3346, 0.5614, 0.2421], ["O", "4e", 0.4142, 0.0892, 0.4678]], "relaxed_in": "r²SCAN", "starting_structure": "a calculated one from the Materials Project"}, "values": {"electron_frohlich_coupling": 3.7, "electron_polaron_binding_meV": 115, "electron_polaron_mass_m_e": 1.1, "hole_frohlich_coupling": 22.2, "hole_polaron_binding_meV": null, "hole_polaron_mass_m_e": null, "mean_longitudinal_polar_phonon_meV": 29}, "ground_state": {"method": "r²SCAN", "program": "our DFT code", "energy_above_hull_meV_per_atom": 0, "magnetic_order": "none"}, "notes_on_the_results": {"notes": ["ε∞ is 3.10 and ε₀ is 11.1, and 1/ε∞ − 1/ε₀, as a mean over directions, is 0.232. The longitudinal polar modes that screen most lie between 15 and 88 meV. One mean stands for them only roughly.", "Electrons, at Γ: the conductivity mass is 0.48, and α uses ⟨√m⟩² = 0.48. Summed over the polar modes, α is 3.70, and with a mean phonon of 29 meV the length √(ħ/2mω) is 16.4 Å. The polaron is bound by 115 meV, and its mass is 1.1.", "Holes, at Γ: the conductivity mass is 8.1, and α uses ⟨√m⟩² = 16, over 2 bands. Summed over the polar modes, α is 22.20, and with a mean phonon of 29 meV the length √(ħ/2mω) is 2.9 Å. The polaron is bound by 1580 meV, and its mass is 390000. With the band's anisotropy, the coupling is taken to add to the polaron's mass as α = 39.68 would in a round band. The bands' mixing, which is left out, would make the polaron heavier. By direction and band, the masses run from about 2.5 to 260 or more, so one mass stands for them only roughly. The polaron's binding and mass count as no value, since so strongly coupled a carrier may well trap itself and hop, which a large polaron's model doesn't describe.", "The remaining notes are on the crystal's structure and ground state.", "An estimate puts this formula's other structure higher. It rests on a stored DFT result in ABINIT's r²SCAN, shifted by a fit to the scale of our DFT code's r²SCAN. Only the shift depends on a structure that a learned potential relaxed."]}, "run_times": {"this_property": ["Our DFT code, r²SCAN DFPT Γ-point phonons, permittivity and Born charges with their ground state (28 atoms, 32 k-points, further k-points of its own for the field's response): 97 s on 16 vCPUs (AMD EPYC).", "Our DFT code, r²SCAN single point with band energies (28 atoms, 20 k-points, bands at 105 k-points): 28 s on 16 vCPUs (AMD EPYC).", "Together these used 33 vCPU-minutes."]}}